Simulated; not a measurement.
{"step": "SiN* → N* + Si*", "face": "C54-TiSi₂(111)", "about": "Part of a survey of atoms and small clusters of C, B, Si and P, some with N or O, which a precursor or co-reactant might leave in the thermal atomic layer deposition of TiSi2 on itself. The slab was cut from the crystal at rev-vdW-DF2's lattice (a = 4.805, b = 8.267, c = 8.541 Å), and is 6.9 Å thick, with its lowest 42% of atoms held and Si outermost. In rev-vdW-DF2 it had the lowest surface energy of 26 endings of 9 low-index faces that aren't polar, each in its smallest cell, at chemical potentials midway between those of the film's equilibria with its two neighbouring solids. In rev-vdW-DF2's tests of this slab with Cl, CO and an adatom, a finer k-mesh than the energies' moved an energy of adsorption by up to 0.01 eV (1.1%), a wider cell (where the site was the same) by 0.006 eV (0.5%), and more held layers by 0.04 eV (3.5%), where the percentages are of those energies' mean size. The film is taken to be this form of the crystal, though it may grow in another, or be amorphous.", "method": "Plane-wave PAW DFT in our DFT code. rev-vdW-DF2 made the structures and vibrations, from starts that learned potentials proposed, and r²SCAN+rVV10, optB88-vdW and RPBE are single points on those structures. optB88-vdW is close kin to rev-vdW-DF2, so their agreement shows little, and RPBE has no dispersion, so it binds large fragments too weakly. A star marks what is adsorbed. Each fragment is alone in its cell on a clean face, where a film that grows is crowded and rough. Energies are electronic, with no zero-point energy unless they say so. The slab is Ti24Si48, with its lowest 30 atoms held, in a cell of 1.36 nm² by 22.5 Å, with a dipole correction. Its k-mesh is 2×2 shifted for structures and 3×3 for energies, which are extrapolated from a Gaussian smearing of 0.2 eV. Each energy had a search for lower electronic states. rev-vdW-DF2's also tested for a magnet, and the other methods have spin only where it found one. Wavenumbers are with the slab held still, so by the reduced mass the stretch of a bond to one of its atoms is too low, by up to about half where that atom is much the lighter. Reactants and products are each at their lowest found, and apart, from runs that aren't among those timed here. Atoms count as bonded within 1.22 times the sum of their covalent radii plus 0.1 Å, and hollows of different stacking aren't told apart.", "search": "The learned potential PET-MAD began 18 scans and 40 guesses with the bonds half made, and refined the lowest, which it also tried at 24 other places. Another learned potential climbed from 32 copies of the lowest tops. DFT tried 4 of the lowest paths, and a lower one may exist. Moves between sites and conformers are taken to be faster than the step. One calculator jumped between all these structures, which is the likely cause of any warning on its trajectory's energy.", "known_errors": ["Against 15 barriers of small molecules on Ru, Rh, Ir and NiAl, derived from measurements (three are those of functionals that match molecular beams, one of them RPBE), the mean absolute error was 0.41 eV (46% of the mean size) in rev-vdW-DF2, 0.50 (55%) in r²SCAN+rVV10, 0.35 (39%) in optB88-vdW and 0.16 (18%) in RPBE. On average rev-vdW-DF2 put the 7 from the gas 0.56 eV (77%) too low, the 5 splittings on the surface 0.29 eV (31%) too low and the 3 recombinations 0.28 eV (22%) too high. In rev-vdW-DF2, 29 differences between them of over 0.2 eV (0.87 on average) were 58% off, and 86% had the right sign. So rev-vdW-DF2 missed our pass mark (0.2 eV and 25%, with differences under 50% off and 85% right in sign). RPBE met it. Trends between faces are barely tested. No measured case had a halogen, a precursor or a large ligand, or was on Mo or a silicide.", "No measured case had B, Si, P, a bare cluster or a C–C scission, and the error in an energy of formation grows with each atom.", "A random 162 steps were searched again on PET-MAD alone, about three times as hard and from another seed. In rev-vdW-DF2 its top was over 0.1 eV lower (about 14% of a typical barrier) in 24, and that much higher in 11. Only 10 of the lower ones were converged saddles that lead to the products, and those were at most 0.5 eV lower.", "As a test of the program alone, VASP made r²SCAN+rVV10 single points on the same structures for 1099 steps of smaller fragments without spin. Its barriers differed from our DFT code's by a mean 0.004 eV (0.6% of their mean size), and by at most 0.03."], "outcome": "The top is a saddle that was converged on DFT's forces, with a negative curvature along its mode. DFT relaxations from its two sides gave the structures before and after it. Those could stop at 0.05 eV/Å, so either may be a shelf and no true minimum.", "top_above_the_reactants_eV": {"rev-vdW-DF2": 0.59, "r²SCAN+rVV10": 0.66, "optB88-vdW": 0.57, "RPBE": 0.53, "range": "0.13 eV, 22% of their mean size (0.09 eV without RPBE)"}, "reaction_energy_eV": {"rev-vdW-DF2": 0.02, "r²SCAN+rVV10": -0.05, "optB88-vdW": 0.0, "RPBE": -0.1, "range": "0.12 eV, of values near zero (0.07 eV without RPBE)", "signs": "too near zero to tell"}, "rates": {"about": "By transition-state theory, at kT/h over the highest in free energy of the top and the two sides, with no tunnelling, diffusion or count of equivalent paths. Where two fragments meet, a constant is per site, and is to be multiplied by both coverages. The adsorbate's atoms vibrate harmonically on a rigid slab, with imaginary modes and those under 50 cm⁻¹ raised to that, which understates the entropy of what is loosely bound.", "°C": [200, 300, 400], "forward": {"rev-vdW-DF2_zero_point_change_to_the_top_eV": -0.02, "rev-vdW-DF2_prefactor_over_the_top_at_300_°C_per_s": "6.3e+12", "log10_rate_constant_per_s": {"rev-vdW-DF2": [6.7, 7.8, 8.6], "r²SCAN+rVV10": [6.0, 7.2, 8.0], "optB88-vdW": [6.9, 7.9, 8.7], "RPBE": [7.4, 8.3, 9.0], "range": [1.4, 1.1, 1.0], "range_without_RPBE": [0.9, 0.7, 0.7]}}, "backward": {"rev-vdW-DF2_zero_point_change_to_the_top_eV": -0.02, "rev-vdW-DF2_prefactor_over_the_top_at_300_°C_per_s": "7.1e+12", "log10_rate_constant_per_s": {"rev-vdW-DF2": [7.0, 8.0, 8.8], "r²SCAN+rVV10": [5.5, 6.8, 7.7], "optB88-vdW": [7.0, 8.0, 8.8], "RPBE": [6.4, 7.5, 8.4], "range": [1.5, 1.2, 1.1], "range_without_RPBE": [1.5, 1.2, 1.1]}}}, "in_rev-vdW-DF2": {"apart": {"SiN*": "N to 1 Si and 2 Ti; Si to 2 Si and 2 Ti", "N*": "N to 2 Si and 2 Ti", "Si*": "Si to 3 Si and 2 Ti"}, "along_the_path": {"before": {"eV_against_the_top_on_the_structures_mesh": -0.57, "parting_N1–Si2_Å": 1.87, "bonded": "N to 2 Si and 2 Ti; Si to 2 Si and 2 Ti"}, "top": {"eV_against_the_top_on_the_structures_mesh": 0.0, "parting_N1–Si2_Å": 3.43, "bonded": "N to 2 Si and 2 Ti; Si to 3 Si and 1 Ti"}, "after": {"eV_against_the_top_on_the_structures_mesh": -0.09, "parting_N1–Si2_Å": 4.11, "bonded": "N to 2 Si and 2 Ti; Si to 2 Si and 1 Ti"}}, "at_the_top": {"bonds_to_the_slab_Å": {"N1–Si(s)": [1.75, 1.77], "N1–Ti(s)": [2.11, 2.19], "Si2–Si(s)": [2.44, 2.74, 2.84], "Si2–Ti(s)": [2.56]}, "bader_charge_e": -2.13, "bader_charges_e": {"N1": -2.09, "Si2": -0.04}, "work_function_eV": {"clean": 4.68, "with_it": 4.74}, "d_band_centre_of_the_bonded_atoms_when_clean_eV": 1.1, "largest_move_of_a_slab_atom_Å": 0.49, "wavenumbers_cm-1": "66i 157 273 324 388 771", "structure_Å": "N1 0.00 0.00 -0.03; Si2 3.17 0.54 1.17; Ti(s) 1.15 0.62 -1.79; Ti(s) -1.86 -0.14 -1.02; Si(s) 0.19 -1.65 -0.60; Si(s) -0.35 1.71 0.23; Ti(s) 4.15 -0.15 -1.09; Si(s) 2.99 2.19 -0.63; Si(s) 2.71 -1.91 0.03; Si(s) 5.41 1.90 0.08"}}, "notes_on_the_results": {"doubts": ["Si* moves an atom of the slab by 0.77 Å, so it doesn't simply lie on the face as that was cut."]}, "run_times": ["a search for a fragment's poses with the learned potential PET-MAD (74 atoms): 246 s on 16 vCPUs (Intel Xeon).", "a search for a step's saddles with the learned potential PET-MAD (74 atoms): 285 s on 16 vCPUs (Intel Xeon).", "rev-vdW-DF2 search for a saddle and its ends in our DFT code, with the learned potential PET-MAD choosing the steps, 2 runs (74 atoms): 267 to 1,831 s each on 16 vCPUs (AMD EPYC, Intel Xeon).", "rev-vdW-DF2 relaxation of a slab in our DFT code (72 atoms): 25 s on 16 vCPUs (AMD EPYC).", "rev-vdW-DF2 single point on a slab in our DFT code, with a search for lower electronic states, 3 runs (72 to 74 atoms): 15 to 404 s each on 16 vCPUs (AMD EPYC, Intel Xeon).", "r²SCAN+rVV10 single point on a slab in our DFT code, with a search for lower electronic states, 2 runs (72 to 74 atoms): 68 to 159 s each on 16 vCPUs (AMD EPYC, Intel Xeon).", "optB88-vdW single point on a slab in our DFT code, with a search for lower electronic states, 2 runs (72 to 74 atoms): 23 to 39 s each on 16 vCPUs (AMD EPYC).", "RPBE single point on a slab in our DFT code, with a search for lower electronic states, 2 runs (72 to 74 atoms): 31 to 32 s each on 16 vCPUs (AMD EPYC).", "searches for saddles and their ends with a learned potential, and not DFT (74 atoms): 16 s on one shared H100.", "rev-vdW-DF2 force constants of an adsorbate by finite differences in our DFT code (74 atoms): 118 s on 16 vCPUs (AMD EPYC)."]}